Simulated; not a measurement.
{"material": "amorphous Sb₂₇Si₁₉Se₅₄", "nominal_atomic_percent": {"Sb": 27.0, "Se": 54.0, "Si": 19.0}, "how_its_cells_were_made": "A learned potential (a NEP) cooled 6 melts of about 100 atoms (starting temperature 1200 K) at 0.7 K/ps, under 0.3 GPa, and another, PET-MAD, annealed them. VASP, in r²SCAN+rVV10 without spin, then relaxed each glass's atoms and volume at 0 K. The melts were cooled under a load, which was chosen to bring six trial glasses near their measured densities. So fast a quench leaves more disorder than a real glass has, and the composition may really crystallise or unmix.", "cell": "Number 4 of 6. One cell's values scatter about the glass's.", "atoms_in_the_cell": {"Sb": 28, "Se": 55, "Si": 19}, "structure": {"method": "A learned potential's quench, last relaxed in r²SCAN+rVV10 by our DFT code.", "cubic_cell_side_angstrom": 14.739, "positions_angstrom": {"Sb": [[7.85, 0.92, 0.31], [1.75, 14.29, 10.22], [11.5, 13.14, 10.23], [2.71, 11.73, 2.55], [5.56, 14.66, 10.98], [11.51, 7.04, 5.29], [5.59, 4.62, 2.52], [9.9, 3.52, 10.51], [2.19, 11.51, 12.91], [14.62, 12.26, 2.78], [5.21, 2.39, 9.33], [0.47, 6.04, 10.7], [13.42, 12.8, 6.77], [5.8, 12.56, 0.24], [2.74, 9.71, 0.4], [3.24, 0.7, 12.44], [4.09, 12.95, 9.19], [3.16, 4.12, 13.11], [5.71, 0.05, 6.2], [5.3, 4.52, 11.25], [2.34, 2.15, 9.08], [5.97, 7.09, 8.41], [2.25, 6.92, 12.86], [1.02, 3.26, 11.43], [7.29, 6.12, 4.36], [4.45, 10.86, 11.18], [10.32, 9.58, 8.06], [3.18, 13.57, 14.6]], "Se": [[6.69, 8.5, 3.47], [11.19, 4.52, 5.91], [3.85, 6.34, 3.56], [10.28, 8.71, 11.43], [8.82, 5.75, 9.67], [5.34, 1.41, 1.06], [8.55, 8.86, 0.26], [5.28, 4.92, 6.99], [12.19, 2.71, 13.14], [13.92, 9.87, 2.01], [9.3, 7.93, 6.37], [7.07, 12.65, 5.46], [14.08, 9.58, 12.9], [13.95, 10.53, 5.48], [12.95, 6.25, 12.01], [9.5, 5.68, 13.39], [13.1, 13.89, 12.12], [4.34, 14.25, 4.06], [1.78, 10.0, 8.17], [8.1, 14.45, 2.59], [12.34, 3.92, 9.61], [12.0, 7.48, 0.65], [6.59, 2.12, 4.81], [10.43, 9.79, 3.03], [8.91, 2.71, 8.23], [8.56, 13.76, 8.67], [9.48, 6.25, 2.91], [14.63, 1.92, 1.04], [5.08, 8.85, 6.73], [1.85, 6.79, 6.37], [11.19, 0.09, 0.48], [1.38, 13.2, 6.41], [14.25, 1.59, 4.72], [6.05, 5.94, 0.27], [14.73, 4.0, 7.49], [7.0, 3.03, 12.57], [2.82, 10.05, 4.59], [12.91, 7.22, 7.59], [8.59, 3.31, 1.13], [9.62, 0.33, 11.73], [10.55, 11.52, 6.23], [8.34, 11.69, 12.28], [12.05, 0.49, 8.76], [2.8, 3.17, 5.35], [5.3, 10.0, 0.12], [13.51, 11.71, 9.08], [11.68, 3.29, 2.33], [6.84, 8.1, 11.78], [14.54, 12.85, 0.15], [11.27, 11.25, 14.38], [3.66, 7.26, 9.63], [9.94, 0.32, 5.69], [0.62, 6.53, 0.11], [14.72, 4.93, 3.64], [7.87, 10.16, 8.84]], "Si": [[8.82, 6.92, 11.61], [13.62, 7.51, 13.77], [6.14, 12.37, 12.41], [8.7, 8.39, 2.48], [13.5, 10.85, 14.74], [3.09, 8.23, 7.63], [6.07, 0.67, 3.09], [12.62, 4.97, 7.61], [8.26, 9.76, 11.07], [3.49, 5.37, 5.6], [9.94, 0.73, 7.94], [13.85, 2.94, 2.93], [11.46, 0.52, 12.95], [10.69, 9.4, 0.78], [1.39, 10.96, 6.08], [8.99, 13.15, 6.51], [7.66, 4.53, 14.18], [12.39, 2.04, 0.56], [0.54, 3.52, 5.35]]}}, "density": {"method": "The volume that VASP's r²SCAN+rVV10 gave after the learned potential's quench.", "known_error": "It was about 4% under the measured density in 32 chalcogenide glasses and films.", "g_per_cm3": 4.3}, "thermal_conductivity": {"method": "Calculated by the harmonic theory of Allen and Feldman, in r²SCAN+rVV10 without spin, by our plane-wave PAW DFT code. That relaxed the cell's atoms again at its volume, to 0.003 eV/Å, and found its force constants by perturbation theory, at 300 eV and Γ. They were interpolated to 4×4×4 wavevectors, with the long-ranged forces of the Born charges. A mode's diffusivity sums its couplings to the others by the heat flux, and we gave that sum's delta function a Gaussian's standard deviation of 0.42 meV, which is four spacings of the lower half of the modes. The modes have Bose–Einstein statistics, and the structure is frozen at every temperature. Anharmonicity, the long free paths of sound waves, any electrons' heat and a film's interfaces are left out.", "known_error": "It usually reads low, and it failed its check on changes. For about 35 chalcogenide glasses and films at room temperature, it gave a median of about 0.75 of the measured value, and 0.6 to 1.15 for eight in ten. Most bulk selenides read about 0.7, as did Ge₂Sb₂Te₅, the best-measured film, while one laboratory's films and two Te-rich glasses mostly read high. It followed the changes among bulk Ge–Ga–Se glasses, but among like tellurides it did worse than assuming none. Other temperatures are unchecked, and many such glasses soften or crystallise below 600 K.", "cautions": ["Some of these results are doubtful; see the notes after them."], "at_300_k_w_per_m_k": 0.128, "along_x_y_and_z_at_300_k_w_per_m_k": [0.122, 0.129, 0.132], "by_temperature_w_per_m_k": {"100 K": 0.114, "150 K": 0.121, "200 K": 0.124, "250 K": 0.126, "300 K": 0.128, "400 K": 0.129, "500 K": 0.13, "600 K": 0.13}, "notes_on_the_results": {"cautions": ["In this cell, some interpolated modes away from Γ are imaginary, and are left out."]}}, "dielectric_response": {"method": "Perturbation theory in r²SCAN+rVV10 by our DFT code, on one shifted k-point, with the ions' part from the harmonic modes at Γ. One soft mode can dominate that part in a cell.", "known_error": "These weren't checked against measurements, and defect levels in a quenched cell's gap can inflate them. In 99 chalcogenide cells the electronic constant was a median 6% above that of a method in VASP, and the static one 9%.", "electronic_dielectric_constant": 7.43, "static_dielectric_constant": 13.5, "mean_born_charges_e": {"Sb": 1.27, "Se": -1.48, "Si": 2.41}}, "run_times": ["r²SCAN+rVV10 relaxation, perturbation theory with a field and Allen–Feldman sums in our DFT code (102 atoms): 1,139 s on 16 vCPUs (AMD EPYC)."]}